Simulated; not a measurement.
{"formula": "BaSiO3", "space_group": "P2_12_12_1", "property": "surface energy and band edges", "of": {"face": "(1 0 0)", "termination": "SiO, with Ba2O4 at 0.34 Å beneath it as cut"}, "method": {"name": "r²SCAN on a slab, with HSE06 for the band edges that are marked so", "program": "dft", "known_error": "In our tests on ten faces, ionisation energies were on average 0.4 eV off in HSE06 and 0.8 in r²SCAN, and up to 1.1 and 1.7 too low (MgO), and seven faces' affinities 0.3 and 0.4 eV off on average, and up to 0.9 and 1.2; the surface energy is untested."}, "notes": ["The band edges are the crystal's own, and leave out the face's states in the gap.", "The cut breaks 11.4 Ba–O (2.67 to 2.92 Å) and 2.9 Si–O (1.67 Å) bonds per nm², for the two new faces together.", "The slab is bare and stoichiometric. A learned potential (PET-OMat) chose its cut and starting positions, from which r²SCAN relaxed it, with its middle held. A reconstruction may have been missed.", "The remaining notes are on the crystal's structure and ground state.", "A real form can lie above another if it is made at high pressure or temperature. DFT can also misrank two forms, as r²SCAN puts rutile above anatase, and hcp Co above bcc.", "The gap in r²SCAN is typically 20 to 30% too narrow, by our tests."], "caution": "Some of these results are doubtful; see the notes after them.", "values": {"surface_energy_J_per_m2": 1.03, "ionisation_energy_eV": 6.23, "electron_affinity_eV": 0.87, "ionisation_energy_hse06_eV": 6.99, "electron_affinity_hse06_eV": 0.61, "gap_at_face_eV": 4.06, "filled_surface_states_above_valence_top_eV": 1.3, "tensile_surface_stress_averaged_over_directions_N_per_m": -0.6, "outer_atoms_move_out_from_slab_middle_A": {"Si": -1.06, "O": -0.06}}, "structure": {"cell": {"a": 4.589, "b": 5.617, "c": 12.473}, "sites": [["Ba", "4a", 0.2292, 0.1868, 0.1425], ["Si", "4a", 0.176, 0.8005, 0.9266], ["O", "4a", 0.177, 0.28, 0.5433], ["O", "4a", 0.2413, 0.0762, 0.9041], ["O", "4a", 0.2435, 0.6142, 0.8328]], "relaxed_in": "r²SCAN", "starting_structure": "a calculated one from the Materials Project", "slab": {"atoms": 100, "thickness_A": 22.9, "surface_cell": {"a": 5.62, "b": 12.47, "gamma": 90.0}}}, "ground_state": {"method": "r²SCAN", "program": "dft", "energy_above_hull_meV_per_atom": 15, "magnetic_order": "none"}, "notes_on_the_results": {"notes": ["Relaxing moves Si atoms by up to 1.1 Å, so the values are of a face that has rearranged, and may no longer end as it was cut.", "Those states suggest that broken Si–O bonds are left dangling, and a face that rebonds can have a far lower energy and other band edges.", "The remaining notes are on the crystal's structure and ground state.", "The crystal lies 15 meV per atom above another structure of this formula, one from the Materials Project in space group C2/c."]}, "run_times": {"this_property": ["The learned potential PET-OMat, screening and relaxations of candidate slabs, 3 runs (at most 128 atoms): from 2.4 min (1 face) to 13 min (12 faces) on 16 vCPUs, summing to 19 min.", "r²SCAN relaxation in a fixed cell, 6 runs (cell with vacuum): from 22 s (20 atoms, 12 k-points, 5 steps) to 21 min (100 atoms, 6 k-points, 9 steps) on 16 vCPUs, summing to 38 min.", "r²SCAN single point, 6 runs: from 20 s (20 atoms, 20 k-points, cell with vacuum) to 1.8 min (60 atoms, 3 k-points, cell with vacuum) on 4 vCPUs, summing to 4.2 min.", "r²SCAN single point, 5 runs (cell with vacuum): from 19 s (40 atoms, 20 k-points) to 93 s (100 atoms, 8 k-points) on 16 vCPUs, summing to 4.5 min.", "r²SCAN single point with band energies, 3 runs (cell with vacuum): from 47 s (40 atoms, 20 k-points, bands at 28 k-points) to 9.3 min (100 atoms, 8 k-points, bands at 18 k-points) on 16 vCPUs, summing to 14 min.", "r²SCAN single point with band energies, 2 runs (20 atoms, bands at 1 k-point): 25 s (18 k-points) and 32 s (30 k-points) on 4 vCPUs.", "HSE06 single point with band energies (20 atoms, 18 k-points, bands at 1 k-point): 59 s on 16 vCPUs (AMD EPYC).", "HSE06 single point, 2 runs (cell with vacuum): 59 s (20 atoms, 9 k-points) and 7.4 min (60 atoms, 3 k-points) on 16 vCPUs (AMD EPYC).", "Together these used 23 vCPU-hours.", "These runs were for 3 cuts of its faces together."]}}